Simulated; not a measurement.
{"step": "CH3NH2* → CH2NH2* + H*", "face": "Pt(111)", "about": "Part of a network of reactions for the thermal atomic layer deposition of Pt on itself. The slab was cut from the crystal at rev-vdW-DF2's lattice (a = 3.954 Å), and is 6.8 Å thick, with its lowest 50% of atoms held. In rev-vdW-DF2's tests of this slab with Cl, CO and an adatom, a finer k-mesh than the energies' moved an energy of adsorption by up to 0.02 eV (1.5%), a wider cell (where the site was the same) by 0.03 eV (1.7%), and more held layers by 0.04 eV (2.7%), where the percentages are of those energies' mean size.", "method": "Plane-wave PAW DFT in our DFT code. rev-vdW-DF2 made the structures and vibrations, from starts that learned potentials proposed, and r²SCAN+rVV10, optB88-vdW and RPBE are single points on those structures. optB88-vdW is close kin to rev-vdW-DF2, so their agreement shows little, and RPBE has no dispersion, so it binds large fragments too weakly. A star marks what is adsorbed. Each fragment is alone in its cell on a clean face, where a film that grows is crowded and rough. Energies are electronic, with no zero-point energy unless they say so. The slab is Pt76, with its lowest 38 atoms held, in a cell of 1.29 nm² by 25 Å, with a dipole correction. Its k-mesh is 2×2 shifted for structures and 3×3 shifted for energies, which are extrapolated from a Gaussian smearing of 0.2 eV. Each energy had a search for lower electronic states. rev-vdW-DF2's also tested for a magnet, and the other methods have spin only where it found one. Wavenumbers are with the slab held still, so by the reduced mass the stretch of a bond to one of its atoms is too low, by up to about half where that atom is much the lighter. Reactants and products are each at their lowest found, and apart, from runs that aren't among those timed here. Free molecules and solids were relaxed in rev-vdW-DF2 too, in cells and meshes of their own, and each method has one cutoff for them and the slab. Atoms count as bonded within 1.22 times the sum of their covalent radii plus 0.1 Å, and hollows of different stacking aren't told apart.", "search": "The learned potential PET-MAD began 18 scans and 40 guesses with the bonds half made, and refined the lowest, which it also tried at 24 other places. Another learned potential climbed from 32 copies of the lowest tops. DFT tried 2 of the lowest paths, and a lower one may exist. Moves between sites and conformers are taken to be faster than the step. One calculator jumped between all these structures, which is the likely cause of any warning on its trajectory's energy.", "known_errors": ["Against 15 barriers of small molecules on Ru, Rh, Ir and NiAl, derived from measurements (three are those of functionals that match molecular beams, one of them RPBE), the mean absolute error was 0.41 eV (46% of the mean size) in rev-vdW-DF2, 0.50 (55%) in r²SCAN+rVV10, 0.35 (39%) in optB88-vdW and 0.16 (18%) in RPBE. On average rev-vdW-DF2 put the 7 from the gas 0.56 eV (77%) too low, the 5 splittings on the surface 0.29 eV (31%) too low and the 3 recombinations 0.28 eV (22%) too high. In rev-vdW-DF2, 29 differences between them of over 0.2 eV (0.87 on average) were 58% off, and 86% had the right sign. So rev-vdW-DF2 missed our pass mark (0.2 eV and 25%, with differences under 50% off and 85% right in sign). RPBE met it. Trends between faces are barely tested. No measured case had a halogen, a precursor or a large ligand, or was on Mo or a silicide.", "A random 162 steps were searched again on PET-MAD alone, about three times as hard and from another seed. In rev-vdW-DF2 its top was over 0.1 eV lower (about 14% of a typical barrier) in 24, and that much higher in 11. Only 10 of the lower ones were converged saddles that lead to the products, and those were at most 0.5 eV lower.", "As a test of the program alone, VASP made r²SCAN+rVV10 single points on the same structures for 1099 steps of smaller fragments without spin. Its barriers differed from our DFT code's by a mean 0.004 eV (0.6% of their mean size), and by at most 0.03."], "outcome": "The top is a saddle that was converged on DFT's forces, with a negative curvature along its mode. DFT relaxations from its two sides gave the structures before and after it. Those could stop at 0.05 eV/Å, so either may be a shelf and no true minimum.", "top_above_the_reactants_eV": {"rev-vdW-DF2": 1.07, "r²SCAN+rVV10": 1.03, "optB88-vdW": 1.19, "RPBE": 1.29, "range": "0.26 eV, 23% of their mean size (0.16 eV without RPBE)"}, "top_above_the_free_molecule_eV": {"rev-vdW-DF2": -0.37, "r²SCAN+rVV10": -0.62, "optB88-vdW": -0.25, "RPBE": 0.64, "range": "1.26 eV, 268% of their mean size (0.37 eV without RPBE)", "signs": "differ, but only by RPBE's"}, "reaction_energy_eV": {"rev-vdW-DF2": -0.07, "r²SCAN+rVV10": -0.21, "optB88-vdW": 0.05, "RPBE": 0.17, "range": "0.38 eV, 304% of their mean size (0.26 eV without RPBE)", "signs": "differ"}, "rates": {"about": "By transition-state theory, at kT/h over the highest in free energy of the top and the two sides, with no tunnelling, diffusion or count of equivalent paths. Where two fragments meet, a constant is per site, and is to be multiplied by both coverages. The adsorbate's atoms vibrate harmonically on a rigid slab, with imaginary modes and those under 50 cm⁻¹ raised to that, which understates the entropy of what is loosely bound.", "°C": [200, 300, 400], "forward": {"rev-vdW-DF2_zero_point_change_to_the_top_eV": -0.17, "rev-vdW-DF2_prefactor_over_the_top_at_300_°C_per_s": "1.0e+12", "log10_rate_constant_per_s": {"rev-vdW-DF2": [2.4, 4.1, 5.3], "r²SCAN+rVV10": [2.9, 4.5, 5.7], "optB88-vdW": [1.2, 3.1, 4.4], "RPBE": [0.1, 2.2, 3.7], "range": [2.8, 2.3, 2.0], "range_without_RPBE": [1.7, 1.4, 1.3]}}, "backward": {"rev-vdW-DF2_zero_point_change_to_the_top_eV": -0.01, "rev-vdW-DF2_prefactor_over_the_top_at_300_°C_per_s": "1.2e+13", "log10_rate_constant_per_s": {"rev-vdW-DF2": [1.0, 3.2, 4.7], "r²SCAN+rVV10": [-0.1, 2.3, 3.9], "optB88-vdW": [1.0, 3.1, 4.6], "RPBE": [1.2, 3.3, 4.8], "range": [1.3, 1.0, 0.9], "range_without_RPBE": [1.1, 0.9, 0.8]}}, "from_the_gas": {"about": "Of an ideal gas that is trapped at every collision, and then either leaves or takes this step, on 15 sites a nm².", "collisions_per_site_and_s_at_10_Pa": [14000.0, 13000.0, 12000.0], "log10_chance_per_collision": {"rev-vdW-DF2": [-0.3, -0.8, -1.3], "r²SCAN+rVV10": [0.0, 0.0, -0.1], "optB88-vdW": [-1.4, -1.9, -2.2], "RPBE": [-10.8, -9.6, -8.8], "range": [10.8, 9.6, 8.7], "range_without_RPBE": [1.4, 1.9, 2.1]}}}, "in_rev-vdW-DF2": {"apart": {"CH3NH2*": "N to 1 Pt", "CH2NH2*": "C to 1 Pt; N to 1 Pt", "H*": "H to 3 Pt"}, "along_the_path": {"before": {"eV_against_the_top_on_the_structures_mesh": -1.06, "parting_C1–H3_Å": 1.1, "bonded": "N to 1 Pt"}, "top": {"eV_against_the_top_on_the_structures_mesh": 0.0, "parting_C1–H3_Å": 1.45, "bonded": "C to 1 Pt; H to 1 Pt; N to 1 Pt"}, "after": {"eV_against_the_top_on_the_structures_mesh": -1.08, "parting_C1–H3_Å": 3.58, "bonded": "C to 1 Pt; H to 3 Pt; N to 1 Pt"}}, "at_the_top": {"bonds_to_the_slab_Å": {"C1–Pt(s)": [2.31], "H3–Pt(s)": [1.7], "N5–Pt(s)": [2.15]}, "own_bonds_Å": {"C1–H2": 1.09, "C1–H4": 1.1, "C1–N5": 1.47, "N5–H6": 1.02, "N5–H7": 1.02}, "bader_charge_e": 0.31, "bader_charges_e": {"C1": 0.18, "H2": 0.1, "H3": 0.09, "H4": 0.07, "N5": -0.94, "H6": 0.4, "H7": 0.41}, "work_function_eV": {"clean": 5.95, "with_it": 4.85}, "d_band_centre_of_the_bonded_atoms_when_clean_eV": -2.18, "largest_move_of_a_slab_atom_Å": 0.12, "wavenumbers_cm-1": "968i 118 139 186 331 442 599 658 797 929 1011 1031 1119 1264 1385 1557 1607 2974 3050 3341 3423", "structure_Å": "C1 0.00 0.00 2.24; H2 0.78 0.75 2.43; H3 -0.09 -1.08 1.28; H4 0.03 -0.77 3.02; N5 -1.33 0.62 2.13; H6 -2.07 0.03 2.51; H7 -1.36 1.55 2.56; Pt(s) 0.82 -0.25 0.10; Pt(s) -1.82 0.92 0.05"}}, "notes": ["No barrier was sought between the gas and its adsorbed state."], "run_times": ["a search for a fragment's poses with the learned potential PET-MAD (83 atoms): 194 s on 16 vCPUs (AMD EPYC).", "a search for a step's saddles with the learned potential PET-MAD (83 atoms): 1,511 s on 16 vCPUs (AMD EPYC).", "rev-vdW-DF2 search for a saddle and its ends in our DFT code, with the learned potential PET-MAD choosing the steps (83 atoms): 1,141 s on 16 vCPUs (AMD EPYC).", "rev-vdW-DF2 relaxation of a slab in our DFT code (76 atoms): 85 s on 16 vCPUs (Intel Xeon).", "rev-vdW-DF2 single point on a slab in our DFT code, with a search for lower electronic states, 3 runs (76 to 83 atoms): 26 to 482 s each on 16 vCPUs (AMD EPYC).", "r²SCAN+rVV10 single point on a slab in our DFT code, with a search for lower electronic states, 2 runs (76 to 83 atoms): 201 to 360 s each on 16 vCPUs (AMD EPYC, Intel Xeon).", "optB88-vdW single point on a slab in our DFT code, with a search for lower electronic states, 2 runs (76 to 83 atoms): 106 to 261 s each on 16 vCPUs (AMD EPYC, Intel Xeon).", "RPBE single point on a slab in our DFT code, with a search for lower electronic states, 2 runs (76 to 83 atoms): 88 to 90 s each on 16 vCPUs (AMD EPYC, Intel Xeon).", "searches for saddles and their ends with a learned potential, and not DFT (83 atoms): 24 s on one shared H100.", "rev-vdW-DF2 force constants of an adsorbate by finite differences in our DFT code, 2 runs (83 atoms): 464 to 562 s each on 16 vCPUs (AMD EPYC)."]}